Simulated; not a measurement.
{"formula": "ZrCo5P2", "space_group": "Immm", "property": "magnetic moments under pressure", "method": {"name": "r²SCAN, from cells of slightly less and more volume with the shape and atoms relaxed, at 0 K", "program": "dft", "known_error": "In our tests of r²SCAN on three strongly magnetic metals, the net moment's fall with pressure was within 12% of the measured one in two of them, but three times too small in YFe₂, and in 29 crystals whose d ln m/d ln V was 1 or more, another meta-GGA found no magnetic order in half, and typically differed by a factor of two in the rest."}, "notes": ["The remaining notes are on the crystal's structure and ground state.", "r²SCAN puts the magnetic metals Cr, Fe and Co too low in energy beside many of their compounds, so one that has been made can seem unstable, most of all where that element is among its competing phases.", "r²SCAN can give a metal moments that are too large, or that the real one lacks, and can choose the wrong order."], "values": {"log_moment_slope_with_log_volume": 13.9, "hydrostatic_bulk_modulus_GPa": 213}, "structure": {"cell": {"a": 3.488, "b": 6.292, "c": 8.56}, "sites": [["Zr", "2a", 0, 0, 0], ["Co", "2d", 0.5, 0, 0.5], ["Co", "8l", 0, 0.1933, 0.3533], ["P", "4j", 0.5, 0, 0.2508]], "relaxed_in": "r²SCAN", "starting_structure": "a calculated one from the Alexandria database"}, "ground_state": {"method": "r²SCAN", "program": "dft", "energy_above_hull_meV_per_atom": 146, "magnetic_order": "antiferromagnetic"}, "notes_on_the_results": {"notes": ["With 2% less and more volume (steps of 0.02 in ln V), and the shape and atoms relaxed, in the same magnetic order, the pressure changes by +4.58 and −3.93 GPa, which is a bulk modulus of 213 GPa. Each 1% of volume changes a by 0.33%, b by 0.30% and c by 0.37%.", "The integral of the spin density's size, which is 0.27 μB per atom, changes by −23.01% when squeezed and by +32.55% when stretched, so d ln m/d ln V is 13.89."]}, "run_times": {"this_property": ["r²SCAN relaxation in a fixed cell, 6 runs (16 atoms, 490 k-points, spin-polarised): from 21 s to 72 s (both of those: 3 steps) on 16 vCPUs, summing to 5.0 min."]}}